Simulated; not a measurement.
{"reaction": "GaMe2(NEtMe) → GaMe2(NHMe) + C2H4", "what": "Loss of an alkene from NEtMe in (ethylmethylamido)dimethylgallium, in the gas", "ligands": {"Me": "methyl", "NEtMe": "ethylmethylamido", "NHMe": "methylamido"}, "about": "Each species is calculated as one uncharged molecule in vacuum, in its lowest form found, whatever its form in a real solid, liquid or vapour. Molecules are chosen to fill series, and some have never been made.", "series": ["Loss of an alkene from NEtMe in MMe2(NEtMe), in the gas", "Loss of an alkene from X in GaMe2X, in the gas", "Loss of an alkene from NEtMe in Ga(NEtMe)Z2, in the gas"], "method": {"program": "The DFT code, in Gaussian basis sets, with all electrons and scalar relativity (X2C).", "structures": "Shapes, conformers and spins were searched with the learned potential OrbMol-v2. The lowest few of each spin were then relaxed in PBE0-D3(BJ), which also gave the harmonic vibrations. That used x2c-TZVPPall on C and H, and the energies' basis on other atoms.", "energies": "Single points on those structures, each with a search for lower electronic states, in x2c-TZVPPall (quadruple zeta from K on) with added diffuse functions, and with no counterpoise correction. Open shells are unrestricted, and so is a singlet where that lowers it. Each species has the spin that is lowest in ωB97M-V, which is the main method. ωB97M(2) is a double hybrid.", "CCSD(T)": "On restricted Hartree–Fock orbitals, in x2c-TZVPPall, plus MP2's change on going to x2c-QZVPPall with added diffuse functions. Hf to Hg instead have cc-pwCVTZ-PP and cc-pwCVQZ-PP, with core potentials. The valence is correlated, with any shells just under it, and the rest is frozen. It isn't extrapolated to a complete basis.", "thermal_terms": "An ideal gas at 1 bar, of rigid rotors with PBE0-D3(BJ)'s unscaled harmonic vibrations. The entropy of modes under about 100 cm⁻¹ is damped by Grimme's formula. Only one conformer counts, so entropies and free energies of floppy molecules are rough. All the methods share these terms, and the spin–orbit shift.", "charges_and_bond_orders": "Intrinsic charges and spin populations come from the DFT code's own form of intrinsic atomic orbitals, and bond orders are Wiberg–Mayer indices in similar orbitals.", "spin_orbit_coupling": "Only degenerate radicals' first-order lowering is counted, from their PBE0 orbitals, or for a free atom from the DFT code's built-in PBE atom."}, "check_against_measurements": "This kind of step is unchecked, as the check had no such case. On 16 measured enthalpies of reductive elimination (of H2, CH4, SiH4 or a halogen, mostly from groups 13 and 14), ωB97M-V is off by a mean of 11 kJ/mol (3.7%), and passes the marks that were set beforehand.", "check_of_the_search": "Of 139 random reactions that were searched again, with 2.5 times the effort and other random starts, 0 of 263 species and 2 of 32 saddles came out over 4 kJ/mol lower. The largest fall in a barrier was 41 kJ/mol (13%). The reaction enthalpies moved by a mean of 0.1 kJ/mol (0.04%). That leaves out 1 whose repeat hadn't ended.", "products_less_reactants": {"enthalpy_at_298_K_kJ_per_mol": {"ωB97M-V": 77.5, "PBE0-D3(BJ)": 91.0, "r²SCAN-D4": 83.0, "ωB97M(2)": 80.4, "CCSD(T)": 75.7}, "agreement": "The 5 values agree on its sign. They span 15 kJ/mol, or 20% of ωB97M-V's.", "its_parts_kJ_per_mol": {"ωB97M-V electronic energy": 87.7, "spin–orbit shift": 0.0, "PBE0-D3(BJ) zero-point energy": -13.8, "heating to 298 K": 3.6}, "PBE0-D3(BJ)_entropy_at_298_K_J_per_mol_K": 163, "ωB97M-V_Gibbs_energy_at_1_bar_kJ_per_mol": {"298 K": 29, "500 K": -5, "700 K": -40}, "D3(BJ)_dispersion's_part_of_PBE0's_value_kJ_per_mol": 11.9}, "barrier": {"path": "One step, in the reactant's spin, in which a hydrogen moves from the alkyl group's second carbon to the ligand's donor atom, whose bond to that group breaks. No other mechanism was searched, and one may be faster.", "search": "It's the lowest found in 24 tries with the learned potential OrbMol-v2, refined in PBE0-D3(BJ). Only the potential's own saddle, which lies close by, was followed downhill to both sides.", "check_against_measurements": "This kind of step is unchecked, as the check had no such case. A check on 9 measured activation energies (of β-hydride elimination from alkyls of B, Al and Ga, and of the decay of SiH4, Si2H6 and GeH4) missed its marks, as only 5 gave a saddle in PBE0. With ωB97M-V added for such saddles, 9 of the same cases give one, and ωB97M-V is off by a mean of 10 kJ/mol (6.3%), and most on Si2H6, whose saddle lies under its products. Its changes between like molecules are 83% off, and too few are clear for a verdict.", "from_the_separate_reactants_to_the_saddle_without_tunnelling": {"enthalpy_at_298_K_kJ_per_mol": {"ωB97M-V": 283.2, "PBE0-D3(BJ)": 276.2, "r²SCAN-D4": 272.6, "ωB97M(2)": 286.9, "CCSD(T)": 285.1}, "agreement": "The 5 values agree on its sign. They span 14 kJ/mol, or 5% of ωB97M-V's.", "its_parts_kJ_per_mol": {"ωB97M-V electronic energy": 299.5, "spin–orbit shift": 0.0, "PBE0-D3(BJ) zero-point energy": -16.2, "heating to 298 K": -0.1}, "PBE0-D3(BJ)_entropy_at_298_K_J_per_mol_K": 2, "ωB97M-V_Gibbs_energy_at_1_bar_kJ_per_mol": {"298 K": 283, "500 K": 282, "700 K": 282}, "D3(BJ)_dispersion's_part_of_PBE0's_value_kJ_per_mol": -2.1}, "saddle_in_PBE0-D3(BJ)": {"imaginary_wavenumber_cm⁻¹": 709, "breaking": [{"bond": "C–H", "length_Å": 1.754, "order": 0.27}, {"bond": "N–C", "length_Å": 1.541, "order": 0.87}], "forming": [{"bond": "N–H", "length_Å": 1.127, "order": 0.58}], "moving_hydrogen's_intrinsic_charge_e": 0.28, "centre's_intrinsic_charge_e": 0.97, "atoms_Å": "Ga 0.000 0.000 0.000; C -1.512 1.211 -0.213; H -2.269 1.050 0.554; H -1.188 2.253 -0.176; H -1.975 1.047 -1.190; C 0.241 -1.558 1.131; H 0.580 -1.251 2.123; H 0.991 -2.224 0.705; H -0.699 -2.098 1.255; C 3.045 -1.385 -1.609; C 2.815 -0.177 -0.770; N 1.432 0.291 -1.261; C 1.470 1.558 -1.994; H 4.014 -1.430 -2.102; H 2.826 -2.329 -1.106; H 1.546 -0.560 -1.992; H 3.519 0.635 -0.969; H 2.750 -0.299 0.322; H 1.768 2.379 -1.341; H 2.195 1.473 -2.808; H 0.492 1.788 -2.418"}}, "rates": {"method": "Transition-state theory for this one path, with no tunnelling or recrossing. It's capped where the step or its reverse would outrun the collisions of hard spheres 5 Å across. It's the forward rate alone, in the high-pressure limit, so a small molecule at a reactor's pressure can be far slower, and a surface far faster. The rates aren't checked against measurements, and an error of 10 kJ/mol changes one 8-fold at 300 °C. The methods share their entropies, whose error can be tenfold too, and isn't in the spread.", "200 °C": {"log10_of_the_rate_per_s": {"ωB97M-V": -18.2, "PBE0-D3(BJ)": -17.4, "r²SCAN-D4": -17.0, "ωB97M(2)": -18.6, "CCSD(T)": -18.4}, "spread_across_methods_in_powers_of_ten": 1.6, "in_ωB97M-V": {"set_by": "the saddle", "ΔH_kJ_per_mol": 283, "log10_of_the_prefactor_of_exp(−ΔH/RT)_per_s": 13.1}}, "300 °C": {"log10_of_the_rate_per_s": {"ωB97M-V": -12.6, "PBE0-D3(BJ)": -12.0, "r²SCAN-D4": -11.7, "ωB97M(2)": -13.0, "CCSD(T)": -12.8}, "spread_across_methods_in_powers_of_ten": 1.3, "in_ωB97M-V": {"set_by": "the saddle", "ΔH_kJ_per_mol": 283, "log10_of_the_prefactor_of_exp(−ΔH/RT)_per_s": 13.2}}, "400 °C": {"log10_of_the_rate_per_s": {"ωB97M-V": -8.7, "PBE0-D3(BJ)": -8.2, "r²SCAN-D4": -7.9, "ωB97M(2)": -9.0, "CCSD(T)": -8.9}, "spread_across_methods_in_powers_of_ten": 1.1, "in_ωB97M-V": {"set_by": "the saddle", "ΔH_kJ_per_mol": 283, "log10_of_the_prefactor_of_exp(−ΔH/RT)_per_s": 13.3}}}, "species": [{"species": "GaMe2(NEtMe)", "name": "(ethylmethylamido)dimethylgallium", "formula": "C5H14GaN", "spin": "singlet", "starts_relaxed": {"by the learned potential": 32, "by DFT, until clearly higher": 2}, "in_PBE0-D3(BJ)": {"bonds_to_the_centre": [{"ligand": "Me", "count": 2, "distances_Å": {"Ga–C": 1.956}, "bond_order": 0.89, "relaxed_force_constant_N_per_m": 234, "ligand's_intrinsic_charge_e": -0.3}, {"ligand": "NEtMe", "count": 1, "distances_Å": {"Ga–N": 1.825}, "bond_order": 1.0, "relaxed_force_constant_N_per_m": 348, "ligand's_intrinsic_charge_e": -0.29}], "angles_degrees": {"C–Ga–C": [128], "C–Ga–N": [116]}, "centre's_charge_e": {"intrinsic": 0.89, "Bader": 1.4}, "dipole_moment_D": 0.09, "highest_filled_level_eV": -5.98, "orbital_gap_eV": 5.65, "zero_point_energy_kJ_per_mol": 477.7, "entropy_at_298_K_J_per_mol_K": 449, "strongest_harmonic_infrared_bands_[cm⁻¹,km/mol]": [[598, 76], [768, 66], [1042, 82], [2974, 194], [3121, 69]], "atoms_Å": "Ga 0.000 0.000 0.000; C -1.634 1.010 -0.369; H -2.467 0.660 0.241; H -1.483 2.072 -0.165; H -1.916 0.916 -1.420; C 0.256 -1.429 1.312; H 0.942 -1.106 2.099; H 0.689 -2.315 0.844; H -0.687 -1.713 1.780; C 3.104 -1.139 -1.989; C 2.741 -0.210 -0.838; N 1.467 0.454 -0.986; C 1.452 1.484 -1.992; H 4.075 -1.609 -1.815; H 2.355 -1.926 -2.094; H 3.163 -0.602 -2.937; H 3.536 0.543 -0.721; H 2.730 -0.788 0.091; H 2.227 2.240 -1.802; H 1.620 1.097 -3.005; H 0.488 1.995 -1.998"}}, {"species": "GaMe2(NHMe)", "name": "dimethyl(methylamido)gallium", "formula": "C3H10GaN", "spin": "singlet", "starts_relaxed": {"by the learned potential": 24, "by DFT, until clearly higher": 1}, "in_PBE0-D3(BJ)": {"bonds_to_the_centre": [{"ligand": "Me", "count": 2, "distances_Å": {"Ga–C": 1.956}, "bond_order": 0.88, "relaxed_force_constant_N_per_m": 235, "ligand's_intrinsic_charge_e": -0.3}, {"ligand": "NHMe", "count": 1, "distances_Å": {"Ga–N": 1.818}, "bond_order": 1.03, "relaxed_force_constant_N_per_m": 358, "ligand's_intrinsic_charge_e": -0.31}], "angles_degrees": {"C–Ga–C": [127], "C–Ga–N": [116, 117]}, "centre's_charge_e": {"intrinsic": 0.92, "Bader": 1.41}, "dipole_moment_D": 0.18, "highest_filled_level_eV": -6.37, "orbital_gap_eV": 6.03, "zero_point_energy_kJ_per_mol": 329.7, "entropy_at_298_K_J_per_mol_K": 393, "strongest_harmonic_infrared_bands_[cm⁻¹,km/mol]": [[478, 76], [625, 60], [773, 58], [1151, 92], [2995, 119]], "atoms_Å": "Ga 0.000 0.000 0.000; C 0.531 -0.610 -1.781; H -0.023 -1.500 -2.082; H 1.597 -0.844 -1.806; H 0.350 0.172 -2.523; C -1.378 -0.766 1.154; H -1.471 -0.218 2.092; H -2.348 -0.754 0.651; H -1.148 -1.808 1.386; C 1.941 2.193 0.000; N 0.892 1.445 0.648; H 2.881 2.182 0.566; H 1.670 3.243 -0.165; H 2.154 1.761 -0.980; H 0.660 1.800 1.562"}}, {"species": "C2H4", "name": "ethylene", "formula": "C2H4", "smiles": "C=C", "spin": "singlet"}], "run_times": ["search over shapes, conformers and spins, with the learned potential OrbMol-v2, 3 runs (6 to 21 atoms): 14 to 104 s each on 4 vCPUs (AMD EPYC).", "PBE0-D3(BJ) relaxations and vibrations, in the DFT code (21 atoms): 196 s on 8 vCPUs (AMD EPYC).", "single points in four functionals, with PBE0's charges and bond orders, in the DFT code, 2 runs (21 atoms): 119 to 210 s each on 8 vCPUs (AMD EPYC).", "PBE0-D3(BJ) relaxations and vibrations, in the DFT code, 2 runs (6 to 15 atoms): 10 to 210 s each on 4 vCPUs (AMD EPYC).", "single points in four functionals, with PBE0's charges and bond orders, in the DFT code, 2 runs (6 to 15 atoms): 17 to 92 s each on 4 vCPUs (AMD EPYC).", "CCSD(T) in a triple-zeta basis, and MP2 in a quadruple-zeta one, in the DFT code, 3 runs (15 to 21 atoms): 67 to 463 s each on 16 vCPUs (AMD EPYC).", "CCSD(T) in a triple-zeta basis, and MP2 in a quadruple-zeta one, in the DFT code (6 atoms): 5 s on 4 vCPUs (AMD EPYC).", "search for the saddle point, with the learned potential OrbMol-v2 (21 atoms): 384 s on 4 vCPUs (AMD EPYC).", "PBE0-D3(BJ) saddle search and vibrations, in the DFT code (21 atoms): 137 s on 8 vCPUs (AMD EPYC)."]}